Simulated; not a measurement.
{"material": "amorphous Al₅₄Si₃₆La₁₀ oxide", "family": "amorphous high-κ oxides", "design": {"base": "Al", "second": "Si", "second_percent": 36, "third": "La", "third_percent": 10, "fourth": null, "fourth_percent": 0, "nitrogen": 0}, "nominal_atomic_percent": {"Al": 20.15, "La": 3.73, "O": 62.69, "Si": 13.43}, "method": "One cell of this glass, which learned potentials quenched from the melt and DFT then relaxed. One cell's values scatter about the glass's. Springs kept the hot anions from pairing. So fast a quench leaves more disorder than a real glass has, and the composition may really crystallise or unmix. VASP then calculated the cells in r²SCAN+rVV10 at one k-point, without spin. A cell counts as relaxed if no force is over 0.15 eV/Å. A learned potential proposes how the ions follow a strain or a field, and directions in which it slides are pinned. That can leave one cell's modulus a fifth too high. The moduli are Voigt's averages, an upper bound. Neighbours are counted within 1.32 times the cation's usual distance to its three nearest anions, and their means are over the cations. The mean bond length averages each kind of bond's median. The formation energy is from the elements' crystals and molecules, whose runs had their own cutoff and k-meshes, with no correction. The electrons' responses are plain r²SCAN's. The spectrum is of independent electrons on a finer mesh, with the empty bands raised by HSE06's shift. Tauc's line is fitted where α is 30,000 to 200,000 per cm, and no gap is given where it ends well below the cells' lowest transitions. The index is at 633 nm, from ε∞ in a finite field, with that spectrum's dispersion.", "check_against_measurements": {"summary": "Against measurements on dense films and bulk glasses of oxides and oxynitrides, this method's mean error, and its root-mean-square error in a change, were: density 1% low and 5% (45 cases); Young's modulus 18% low and 21% (29 cases); index 1% high and 3% (34 cases); dielectric constant κ 3% low and 37% (76 cases); Tauc gap 13% low and 23% (31 cases, and 1 with no value). Over amorphous materials of all sorts, they were 1% high and 2% for 50 bond lengths, and 1% high and 13% for 53 coordination numbers. No formation energy or thermal conductivity was compared.", "properties": {"density": {"bar": "met", "least_change_taken_as_resolved": "12%"}, "Young's modulus": {"bar": "missed, with an error in a change of 21% (23% among films), against a bar of 11% and 64% for predicting no change", "least_change_taken_as_resolved": "26%"}, "refractive index": {"bar": "missed, with an error in a change of 4.1% among films, against a bar of 3.5% and 19% for predicting no change", "least_change_taken_as_resolved": "7%"}, "dielectric constant κ": {"bar": "missed, with an error in a change of 37% (45% among films), against a bar of 15% and 90% for predicting no change", "least_change_taken_as_resolved": "57%"}, "Tauc gap": {"bar": "missed, with an error in a change of 23%, against a bar of 9% and 39% for predicting no change", "least_change_taken_as_resolved": "26%"}, "mean bond length": {"bar": "missed, with an error in a change of 2.7% among films, against a bar of 2% and 22% for predicting no change", "least_change_taken_as_resolved": "4%"}, "mean coordination number": {"bar": "missed, with an error in a change of 13% (15% among films), against a bar of 10% and 69% for predicting no change", "least_change_taken_as_resolved": "17%"}}}, "atoms_in_the_cell": {"Al": 20, "La": 4, "O": 62, "Si": 13}, "density_g_per_cm3": 3.311, "youngs_modulus_gpa": 112.631, "mean_coordination": 4.568, "mean_bond_length_angstrom": 1.88, "formation_energy_ev_per_atom": -3.195, "bulk_modulus_gpa": 73.686, "shear_modulus_gpa": 45.224, "failures": [], "structure_from_the_learned_potential": {"cubic_cell_side_angstrom": 10.716, "positions_angstrom": {"Al": [[7.824, 2.136, 4.776], [3.216, 8.472, 6.935], [6.76, 9.706, 0.724], [7.434, 5.325, 1.179], [0.975, 9.941, 8.524], [3.873, 0.145, 8.633], [7.464, 7.072, 9.272], [2.824, 7.04, 3.361], [0.2, 1.918, 4.7], [0.734, 5.268, 5.518], [8.946, 9.918, 9.044], [6.687, 0.428, 7.127], [5.049, 2.59, 6.529], [1.77, 9.778, 4.542], [9.772, 0.144, 0.714], [2.876, 1.764, 3.14], [6.726, 4.187, 8.946], [1.681, 4.86, 2.655], [3.018, 6.072, 0.094], [9.841, 0.94, 7.078]], "La": [[10.218, 6.217, 0.092], [9.347, 7.951, 6.204], [1.337, 2.634, 9.915], [5.402, 5.938, 6.257]], "O": [[7.979, 6.733, 0.26], [2.477, 6.199, 1.766], [2.742, 8.719, 3.543], [4.152, 9.105, 8.325], [5.205, 4.08, 2.273], [10.559, 10.201, 9.947], [8.195, 10.41, 10.716], [10.189, 2.776, 3.337], [5.516, 3.925, 7.684], [6.237, 8.814, 10.045], [1.52, 8.274, 8.457], [4.151, 5.935, 3.876], [10.189, 2.009, 8.461], [6.88, 8.693, 2.075], [2.166, 0.499, 8.712], [7.842, 3.86, 4.815], [2.861, 3.617, 3.218], [4.251, 10.646, 10.3], [8.211, 0.387, 7.929], [9.26, 3.956, 7.027], [3.376, 2.148, 6.143], [5.128, 0.981, 7.775], [10.291, 9.954, 7.44], [7.879, 5.459, 8.78], [5.081, 2.317, 0.238], [1.582, 0.868, 3.941], [6.206, 4.608, 0.011], [0.183, 8.964, 4.391], [5.812, 7.02, 8.474], [9.826, 5.618, 5.064], [7.841, 2.887, 9.084], [1.555, 5.913, 4.087], [9.972, 10.029, 2.195], [0.818, 1.389, 6.375], [1.141, 3.54, 5.416], [0.642, 6.218, 7.032], [6.456, 7.703, 4.496], [6.554, 1.732, 5.943], [3.543, 4.395, 0.123], [7.103, 6.059, 2.694], [7.728, 6.135, 6.249], [1.972, 3.422, 7.958], [4.972, 3.865, 5.061], [8.792, 4.229, 1.406], [10.137, 1.878, 0.856], [10.259, 4.202, 9.599], [1.717, 5.98, 9.604], [3.145, 6.702, 7.328], [0.616, 4.157, 1.475], [6.81, 9.554, 6.334], [5.605, 0.204, 1.63], [8.776, 8.029, 3.685], [2.947, 1.342, 1.42], [9.306, 1.369, 5.404], [7.25, 1.335, 3.33], [8.675, 8.204, 8.652], [5.477, 10.122, 4.144], [2.191, 9.624, 6.221], [4.541, 8.25, 5.839], [4.557, 1.652, 3.485], [10.664, 7.479, 1.951], [4.019, 7.387, 10.418]], "Si": [[10.154, 8.626, 2.953], [7.302, 7.576, 3.109], [5.802, 8.996, 5.211], [4.934, 3.843, 0.695], [4.968, 8.095, 9.358], [4.371, 0.956, 0.752], [9.978, 3.198, 1.808], [8.606, 4.84, 5.808], [1.734, 6.693, 8.137], [4.372, 4.33, 3.657], [9.284, 3.39, 8.582], [1.921, 2.593, 6.604], [5.804, 0.691, 3.253]]}}, "structure_relaxed_by_dft": {"cubic_cell_side_angstrom": 10.714, "positions_angstrom": {"Al": [[7.818, 2.141, 4.782], [3.202, 8.471, 6.914], [6.751, 9.695, 0.728], [7.395, 5.316, 1.21], [0.98, 9.941, 8.543], [3.878, 0.138, 8.628], [7.445, 7.091, 9.308], [2.847, 7.054, 3.353], [0.192, 1.923, 4.698], [0.734, 5.287, 5.52], [8.954, 9.906, 9.047], [6.684, 0.454, 7.163], [5.058, 2.603, 6.538], [1.779, 9.775, 4.492], [9.777, 0.141, 0.714], [2.844, 1.779, 3.115], [6.757, 4.21, 8.956], [1.654, 4.892, 2.657], [2.993, 6.083, 0.096], [9.853, 0.928, 7.074]], "La": [[10.13, 6.196, 0.018], [9.297, 7.967, 6.169], [1.376, 2.643, 9.933], [5.403, 5.932, 6.233]], "O": [[7.919, 6.758, 0.317], [2.512, 6.189, 1.779], [2.763, 8.741, 3.48], [4.175, 9.105, 8.289], [5.184, 4.072, 2.254], [10.564, 10.177, 9.954], [8.195, 10.393, 0.007], [10.149, 2.783, 3.352], [5.555, 3.938, 7.682], [6.243, 8.79, 10.037], [1.586, 8.298, 8.402], [4.169, 5.94, 3.874], [10.21, 1.978, 8.467], [6.841, 8.705, 2.101], [2.174, 0.503, 8.716], [7.824, 3.865, 4.858], [2.843, 3.632, 3.206], [4.26, 10.619, 10.294], [8.223, 0.379, 7.936], [9.292, 3.95, 7.04], [3.387, 2.151, 6.155], [5.131, 1.012, 7.807], [10.304, 9.94, 7.441], [7.941, 5.474, 8.871], [5.05, 2.307, 0.22], [1.559, 0.873, 3.92], [6.193, 4.603, 0.003], [0.204, 8.919, 4.36], [5.813, 6.995, 8.474], [9.82, 5.624, 5.064], [7.849, 2.885, 9.076], [1.572, 5.94, 4.103], [9.991, 9.981, 2.168], [0.82, 1.404, 6.367], [1.148, 3.557, 5.414], [0.625, 6.227, 7.043], [6.534, 7.736, 4.55], [6.552, 1.733, 5.954], [3.521, 4.399, 0.093], [7.039, 6.053, 2.721], [7.741, 6.126, 6.32], [1.986, 3.443, 7.96], [4.965, 3.851, 5.051], [8.751, 4.211, 1.408], [10.136, 1.874, 0.864], [10.287, 4.159, 9.615], [1.69, 6.015, 9.606], [3.147, 6.686, 7.304], [0.599, 4.157, 1.484], [6.774, 9.572, 6.382], [5.595, 0.202, 1.63], [8.801, 7.986, 3.63], [2.922, 1.344, 1.393], [9.298, 1.363, 5.408], [7.23, 1.354, 3.334], [8.69, 8.186, 8.678], [5.476, 10.132, 4.162], [2.223, 9.638, 6.161], [4.531, 8.228, 5.815], [4.524, 1.647, 3.461], [10.697, 7.41, 1.917], [3.993, 7.393, 10.389]], "Si": [[10.186, 8.568, 2.912], [7.298, 7.574, 3.112], [5.796, 9.005, 5.232], [4.911, 3.839, 0.672], [4.961, 8.089, 9.336], [4.359, 0.939, 0.747], [9.959, 3.202, 1.813], [8.615, 4.84, 5.834], [1.74, 6.695, 8.125], [4.358, 4.328, 3.647], [9.309, 3.358, 8.588], [1.927, 2.605, 6.602], [5.786, 0.695, 3.252]]}}, "run_times": ["melt and quench on the learned potential PET-MAD-S 1.6 (with VASP's single points, to correct its pressure), 6 runs (99 to 102 atoms): 6,544 to 6,949 s each on 4 vCPUs (AMD EPYC).", "r²SCAN+rVV10 relaxation in VASP, 6 runs (99 to 102 atoms): 292 to 784 s each on 16 vCPUs (AMD EPYC).", "r²SCAN response to a field in VASP, 4 runs (99 to 102 atoms): 808 to 1,829 s each on 16 vCPUs (AMD EPYC, Intel Xeon).", "r²SCAN+rVV10 force constants in VASP, 4 runs (99 to 102 atoms): 543 to 954 s each on 16 vCPUs (AMD EPYC, Intel Xeon).", "r²SCAN+rVV10 elastic constants in VASP, 6 runs (99 to 102 atoms): 936 to 1,647 s each on 16 vCPUs (AMD EPYC, Intel Xeon).", "HSE06 levels in VASP, 4 runs (99 to 102 atoms): 123 to 182 s each on 16 vCPUs (AMD EPYC).", "r²SCAN optical spectrum in VASP, 4 runs (99 to 102 atoms): 566 to 955 s each on 16 vCPUs (AMD EPYC, Intel Xeon).", "r²SCAN response to a field in VASP (again, by damped steps, as the Born charges had missed their sum rule) (102 atoms): 2,809 s on 16 vCPUs (AMD EPYC)."]}